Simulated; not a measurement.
{"formula": "ClO2", "space_group": "Pbca", "property": "band gap", "method": {"name": "HSE06, without phonons or spin–orbit coupling, but for the values that name the coupling", "program": "dft", "known_error": ""}, "caution": "The crystal's structure or ground state is in some doubt; see the notes after the results.", "structure": {"cell": {"a": 5.305, "b": 10.572, "c": 6.469}, "sites": [["Cl", "8c", 0.1728, 0.114, 0.008], ["O", "8c", 0.0774, 0.2103, 0.153], ["O", "8c", 0.2201, 0.5125, 0.601]], "relaxed_in": "r²SCAN+rVV10", "starting_structure": "a calculated one from the Materials Project"}, "values": {"band_gap_eV": 1.46, "gap_type": "direct", "valence_top_at": "Γ", "conduction_bottom_at": "Γ", "least_direct_gap_eV": 1.46, "band_gap_with_spin_orbit_eV": 1.46}, "ground_state": {"method": "r²SCAN+rVV10", "program": "dft", "energy_above_hull_meV_per_atom": 196, "band_gap_eV": 0.96, "magnetic_order": "none"}, "notes_on_the_results": {"notes": ["Spin–orbit coupling doesn't change the gap in r²SCAN on this structure, and so is taken not to change HSE06's.", "The remaining notes are on the crystal's structure and ground state.", "Learned potentials relaxed some other structures of this formula and put them higher, and DFT didn't calculate them, so one may still be lower."]}, "run_times": {"this_property": ["HSE06 single point with band energies (24 atoms, 75 k-points, bands at 7 k-points): 36 s on 16 vCPUs (AMD EPYC).", "r²SCAN single point (24 atoms, 36 k-points): 12 s on 4 vCPUs (Intel Xeon).", "r²SCAN single point (24 atoms, 108 k-points): 7 s on 16 vCPUs (AMD EPYC).", "r²SCAN single point with band energies, 2 runs (24 atoms, 72 k-points): 5 s (bands at 11 k-points) and 10 s (bands at 88 k-points) on 16 vCPUs (AMD EPYC).", "r²SCAN+SOC single point with band energies (24 atoms, 48 k-points, with a search for the band edges over many further k-points): 17 s on 16 vCPUs (AMD EPYC).", "Together these used 21 vCPU-minutes.", "Of these, the runs added for a study of the band edges with spin–orbit coupling (methods run: r²SCAN, r²SCAN+SOC) used 11 vCPU-minutes.", "A calculation may also rest on runs that weren't added for it."]}}